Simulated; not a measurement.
{"series": "Fluorite oxides with 2 Ti on cation sites, in a cell of 32 formula units, as a (001) film at -2% strain", "what_changes": "the host", "about": "These values are gathered from the members' own records, and the series may have further members that aren't given here. A pair of members is compared in the methods that have both. The methods disagree on it if two put it in opposite orders, each by more than any stated margin, and it's otherwise too close to tell if one is within that margin. Signs are counted likewise. A percentage is null where the mean size is within the margin. Agreement between methods doesn't show that they're right.", "quantities": [{"quantity": "the monoclinic (P2₁/c) phase's energy over that of the polar phase in the film's named orientation, in meV per formula unit", "methods_and_checks": ["DFT, from structures that the learned potential PET-MAD proposed. Each semilocal functional has its own relaxations, and any other method is a single point on those of r²SCAN+rVV10. A film is a bulk cell, strained from its own composition's stress-free polar phase. This phase takes its lowest orientation on that plane in r²SCAN+rVV10, while the polar one that it's set against isn't turned. The other methods mostly keep that orientation, which needn't be their lowest. The nearest checks against measurements follow, for r²SCAN+rVV10. The tetragonal phase's energy over the monoclinic's at 0 K, against the heats of that change in hot HfO2 and ZrO2: 28% too high on 2 values (mark 30%); the change is 98% off. This missed our marks. Whether the dopants with which one lab found a high remanent polarisation (Y, La, Sr, Ba, Nd, Sm and Er) favour polar over monoclinic HfO2, at 6.25%, more than those with a low one (Al, Ga, In, Mg, Co and Ni): 42 of 42 pairs go the right way. This met our marks. The order within either group wasn't tested. Which way HfO2's phases move with more Y, Sr, Ba, Mg or Ce, against experiment: 5 of 6 go the right way. This met our marks. The wrong one is Mg's."], "members": [{"member": "Hf0.5Zr0.5O2", "r²SCAN+rVV10": -35.7, "r²SCAN": -50.6, "PBEsol": -51.4, "LDA": -39.2, "HSE06": -58.0}, {"member": "HfO2", "r²SCAN+rVV10": -41.5, "r²SCAN": -57.1, "PBEsol": -56.5, "LDA": -45.6, "HSE06": -62.3}, {"member": "ZrO2", "r²SCAN+rVV10": -31.2, "r²SCAN": -45.5, "PBEsol": -47.2, "LDA": -33.7, "HSE06": -54.4}], "agreement": {"margin": 2.0, "all methods": {"on_each_member's_sign": {"agree": 3, "disagree": 0}, "on_each_pair's_order": {"agree": 3, "disagree": 0}}, "r²SCAN against r²SCAN+rVV10": {"on_each_member's_sign": {"agree": 3, "disagree": 0}, "on_each_pair's_order": {"agree": 3, "disagree": 0}, "mean_difference": -14.9, "mean_absolute_difference_as_percent_of_the_mean_size": 41.3, "mean_absolute_difference_in_changes_between_members_as_percent_of_their_mean_size": 12.6}, "PBEsol against r²SCAN+rVV10": {"on_each_member's_sign": {"agree": 3, "disagree": 0}, "on_each_pair's_order": {"agree": 3, "disagree": 0}, "mean_difference": -15.6, "mean_absolute_difference_as_percent_of_the_mean_size": 43.1, "mean_absolute_difference_in_changes_between_members_as_percent_of_their_mean_size": 9.7}, "LDA against r²SCAN+rVV10": {"on_each_member's_sign": {"agree": 3, "disagree": 0}, "on_each_pair's_order": {"agree": 3, "disagree": 0}, "mean_difference": -3.37, "mean_absolute_difference_as_percent_of_the_mean_size": 9.3, "mean_absolute_difference_in_changes_between_members_as_percent_of_their_mean_size": 15.5}, "HSE06 against r²SCAN+rVV10": {"on_each_member's_sign": {"agree": 3, "disagree": 0}, "on_each_pair's_order": {"agree": 3, "disagree": 0}, "mean_difference": -22.1, "mean_absolute_difference_as_percent_of_the_mean_size": 61.2, "mean_absolute_difference_in_changes_between_members_as_percent_of_their_mean_size": 23.3}}}, {"quantity": "the tetragonal (P4₂/nmc) phase's energy over that of the polar phase in the film's named orientation, in meV per formula unit", "methods_and_checks": ["DFT, from structures that the learned potential PET-MAD proposed. Each semilocal functional has its own relaxations, and any other method is a single point on those of r²SCAN+rVV10. A film is a bulk cell, strained from its own composition's stress-free polar phase. This phase takes its lowest orientation on that plane in r²SCAN+rVV10, while the polar one that it's set against isn't turned. The other methods mostly keep that orientation, which needn't be their lowest. The nearest checks against measurements follow, for r²SCAN+rVV10. The tetragonal phase's energy over the monoclinic's at 0 K, against the heats of that change in hot HfO2 and ZrO2: 28% too high on 2 values (mark 30%); the change is 98% off. This missed our marks. Whether the dopants with which one lab found a high remanent polarisation (Y, La, Sr, Ba, Nd, Sm and Er) favour polar over monoclinic HfO2, at 6.25%, more than those with a low one (Al, Ga, In, Mg, Co and Ni): 42 of 42 pairs go the right way. This met our marks. The order within either group wasn't tested. Which way HfO2's phases move with more Y, Sr, Ba, Mg or Ce, against experiment: 5 of 6 go the right way. This met our marks. The wrong one is Mg's."], "members": [{"member": "Hf0.5Zr0.5O2", "note": "Its own record lists a doubt. Of the Hf and Zr that could have eight bonds in the tetragonal cell, fewer keep them in r²SCAN (33%) than in r²SCAN+rVV10 (100%). So that cell has distorted there, and part of the difference between the functionals is one of structure.", "r²SCAN+rVV10": 43.3, "PBEsol": 39.5, "LDA": 28.0, "HSE06": 37.6}, {"member": "HfO2", "note": "Its own record lists a doubt. The cell that is listed as tetragonal is so only on average. It has distorted with the cell's own period, and only 30% of the Hf and Zr that could have eight bonds keep them. An undistorted tetragonal phase would lie higher.", "r²SCAN+rVV10": 45.2, "r²SCAN": 40.0, "PBEsol": 38.9, "LDA": 43.5, "HSE06": 24.2}, {"member": "ZrO2", "r²SCAN+rVV10": 12.3, "r²SCAN": 14.8, "PBEsol": 11.6, "LDA": 0.9, "HSE06": 11.1}]}, {"quantity": "the best-oriented polar phase's energy over that of the polar phase in the film's named orientation, in meV per formula unit", "methods_and_checks": ["DFT, from structures that the learned potential PET-MAD proposed. Each semilocal functional has its own relaxations, and any other method is a single point on those of r²SCAN+rVV10. A film is a bulk cell, strained from its own composition's stress-free polar phase. This phase takes its lowest orientation on that plane in r²SCAN+rVV10, while the polar one that it's set against isn't turned. The other methods mostly keep that orientation, which needn't be their lowest. The nearest checks against measurements follow, for r²SCAN+rVV10. The tetragonal phase's energy over the monoclinic's at 0 K, against the heats of that change in hot HfO2 and ZrO2: 28% too high on 2 values (mark 30%); the change is 98% off. This missed our marks. Whether the dopants with which one lab found a high remanent polarisation (Y, La, Sr, Ba, Nd, Sm and Er) favour polar over monoclinic HfO2, at 6.25%, more than those with a low one (Al, Ga, In, Mg, Co and Ni): 42 of 42 pairs go the right way. This met our marks. The order within either group wasn't tested. Which way HfO2's phases move with more Y, Sr, Ba, Mg or Ce, against experiment: 5 of 6 go the right way. This met our marks. The wrong one is Mg's."], "members": [{"member": "Hf0.5Zr0.5O2", "r²SCAN+rVV10": -20.4, "r²SCAN": -16.6, "PBEsol": -19.8, "LDA": -22.6, "HSE06": -24.9}, {"member": "HfO2", "r²SCAN+rVV10": -21.4, "r²SCAN": -18.5, "PBEsol": -20.6, "LDA": -22.8, "HSE06": -32.4}, {"member": "ZrO2", "r²SCAN+rVV10": -18.8, "r²SCAN": -14.6, "PBEsol": -18.9, "LDA": -22.0, "HSE06": -17.6}], "agreement": {"margin": 2.0, "all methods": {"on_each_member's_sign": {"agree": 3, "disagree": 0}, "on_each_pair's_order": {"agree": 0, "disagree": 0, "too_close_to_tell": 3}}, "r²SCAN against r²SCAN+rVV10": {"on_each_member's_sign": {"agree": 3, "disagree": 0}, "on_each_pair's_order": {"agree": 1, "disagree": 0, "too_close_to_tell": 2}, "mean_difference": 3.63, "mean_absolute_difference_as_percent_of_the_mean_size": 18.0, "mean_absolute_difference_in_changes_between_members_as_percent_of_their_mean_size": null}, "PBEsol against r²SCAN+rVV10": {"on_each_member's_sign": {"agree": 3, "disagree": 0}, "on_each_pair's_order": {"agree": 0, "disagree": 0, "too_close_to_tell": 3}, "mean_difference": 0.433, "mean_absolute_difference_as_percent_of_the_mean_size": 2.5, "mean_absolute_difference_in_changes_between_members_as_percent_of_their_mean_size": null}, "LDA against r²SCAN+rVV10": {"on_each_member's_sign": {"agree": 3, "disagree": 0}, "on_each_pair's_order": {"agree": 0, "disagree": 0, "too_close_to_tell": 3}, "mean_difference": -2.27, "mean_absolute_difference_as_percent_of_the_mean_size": 11.2, "mean_absolute_difference_in_changes_between_members_as_percent_of_their_mean_size": null}, "HSE06 against r²SCAN+rVV10": {"on_each_member's_sign": {"agree": 3, "disagree": 0}, "on_each_pair's_order": {"agree": 1, "disagree": 0, "too_close_to_tell": 2}, "mean_difference": -4.77, "mean_absolute_difference_as_percent_of_the_mean_size": 27.6, "mean_absolute_difference_in_changes_between_members_as_percent_of_their_mean_size": null}}}, {"quantity": "the polar phase's gap, in eV", "methods_and_checks": ["DFT, from structures that the learned potential PET-MAD proposed. Each semilocal functional has its own relaxations, and any other method is a single point on those of r²SCAN+rVV10. A film is a bulk cell, strained from its own composition's stress-free polar phase. The gap counts a defect's level. The nearest checks against measurements follow. The HSE06 gap, against a film of Hf0.5Zr0.5O2: 6% too high on 1 value (mark 10%). This met our marks."], "members": [{"member": "Hf0.5Zr0.5O2", "r²SCAN+rVV10": 3.45, "r²SCAN": 3.43, "PBEsol": 3.06, "LDA": 3.07, "HSE06": 4.74}, {"member": "HfO2", "r²SCAN+rVV10": 3.41, "r²SCAN": 3.4, "PBEsol": 3.02, "LDA": 3.03, "HSE06": 4.71}, {"member": "ZrO2", "r²SCAN+rVV10": 3.46, "r²SCAN": 3.44, "PBEsol": 3.06, "LDA": 3.08, "HSE06": 4.73}], "agreement": {"margin": 0.03, "all methods": {"on_each_member's_sign": {"agree": 3, "disagree": 0}, "on_each_pair's_order": {"agree": 0, "disagree": 0, "too_close_to_tell": 3}}, "r²SCAN against r²SCAN+rVV10": {"on_each_member's_sign": {"agree": 3, "disagree": 0}, "on_each_pair's_order": {"agree": 1, "disagree": 0, "too_close_to_tell": 2}, "mean_difference": -0.0167, "mean_absolute_difference_as_percent_of_the_mean_size": 0.5, "mean_absolute_difference_in_changes_between_members_as_percent_of_their_mean_size": 20.0}, "PBEsol against r²SCAN+rVV10": {"on_each_member's_sign": {"agree": 3, "disagree": 0}, "on_each_pair's_order": {"agree": 2, "disagree": 0, "too_close_to_tell": 1}, "mean_difference": -0.393, "mean_absolute_difference_as_percent_of_the_mean_size": 11.4, "mean_absolute_difference_in_changes_between_members_as_percent_of_their_mean_size": 20.0}, "LDA against r²SCAN+rVV10": {"on_each_member's_sign": {"agree": 3, "disagree": 0}, "on_each_pair's_order": {"agree": 2, "disagree": 0, "too_close_to_tell": 1}, "mean_difference": -0.38, "mean_absolute_difference_as_percent_of_the_mean_size": 11.0, "mean_absolute_difference_in_changes_between_members_as_percent_of_their_mean_size": 0.0}, "HSE06 against r²SCAN+rVV10": {"on_each_member's_sign": {"agree": 3, "disagree": 0}, "on_each_pair's_order": {"agree": 0, "disagree": 0, "too_close_to_tell": 3}, "mean_difference": 1.29, "mean_absolute_difference_as_percent_of_the_mean_size": 37.4, "mean_absolute_difference_in_changes_between_members_as_percent_of_their_mean_size": 60.0}}}, {"quantity": "the barrier to uniform reversal by the tetragonal structure, in meV per formula unit", "methods_and_checks": ["DFT, from structures that the learned potential PET-MAD proposed. Each semilocal functional has its own relaxations, and any other method is a single point on those of r²SCAN+rVV10. A film is a bulk cell, strained from its own composition's stress-free polar phase. A barrier is its top over the starting state, so it leaves out the larger climb from any lower structure on the way. Barriers have no measured values. The nearest checks against measurements follow, for r²SCAN+rVV10. The steepest slope of a uniform reversal's energy against its polarisation, on the route where it's least, against the coercive fields along c of (111) HfO2 films with Ce, Y or Zr: 7.7 times as large on 5 values (mark 50%). This missed our marks. Films switch by nuclei and moving walls."], "members": [{"member": "Hf0.5Zr0.5O2", "note": "Its own record lists a doubt. In r²SCAN the band by the tetragonal structure settled on another way than in r²SCAN+rVV10, so its top (93.2 meV per formula unit) isn't counted as this route's barrier.", "r²SCAN+rVV10": 66.6, "PBEsol": 61.7, "LDA": 60.1, "HSE06": 58.7}, {"member": "HfO2", "r²SCAN+rVV10": 94.5, "r²SCAN": 92.9, "PBEsol": 86.7, "LDA": 84.9, "HSE06": 86.1}, {"member": "ZrO2", "r²SCAN+rVV10": 46.6, "r²SCAN": 44.5, "PBEsol": 44.2, "LDA": 41.8, "HSE06": 40.8}], "agreement": {"margin": 2.0, "all methods": {"on_each_member's_sign": {"agree": 3, "disagree": 0}, "on_each_pair's_order": {"agree": 3, "disagree": 0}}, "PBEsol against r²SCAN+rVV10": {"on_each_member's_sign": {"agree": 3, "disagree": 0}, "on_each_pair's_order": {"agree": 3, "disagree": 0}, "mean_difference": -5.03, "mean_absolute_difference_as_percent_of_the_mean_size": 7.3, "mean_absolute_difference_in_changes_between_members_as_percent_of_their_mean_size": 11.3}, "LDA against r²SCAN+rVV10": {"on_each_member's_sign": {"agree": 3, "disagree": 0}, "on_each_pair's_order": {"agree": 3, "disagree": 0}, "mean_difference": -6.97, "mean_absolute_difference_as_percent_of_the_mean_size": 10.1, "mean_absolute_difference_in_changes_between_members_as_percent_of_their_mean_size": 10.0}, "HSE06 against r²SCAN+rVV10": {"on_each_member's_sign": {"agree": 3, "disagree": 0}, "on_each_pair's_order": {"agree": 3, "disagree": 0}, "mean_difference": -7.37, "mean_absolute_difference_as_percent_of_the_mean_size": 10.6, "mean_absolute_difference_in_changes_between_members_as_percent_of_their_mean_size": 5.4}, "r²SCAN against r²SCAN+rVV10": {"on_each_member's_sign": {"agree": 2, "disagree": 0}, "on_each_pair's_order": {"agree": 1, "disagree": 0}, "mean_difference": -1.85, "mean_absolute_difference_as_percent_of_the_mean_size": 2.6, "mean_absolute_difference_in_changes_between_members_as_percent_of_their_mean_size": 1.0}}}, {"quantity": "the barrier to uniform reversal across the cation planes, in meV per formula unit", "methods_and_checks": ["DFT, from structures that the learned potential PET-MAD proposed. Each semilocal functional has its own relaxations, and any other method is a single point on those of r²SCAN+rVV10. A film is a bulk cell, strained from its own composition's stress-free polar phase. A barrier is its top over the starting state, so it leaves out the larger climb from any lower structure on the way. Barriers have no measured values. The nearest checks against measurements follow, for r²SCAN+rVV10. The steepest slope of a uniform reversal's energy against its polarisation, on the route where it's least, against the coercive fields along c of (111) HfO2 films with Ce, Y or Zr: 7.7 times as large on 5 values (mark 50%). This missed our marks. Films switch by nuclei and moving walls."], "members": [{"member": "Hf0.5Zr0.5O2", "note": "Its own record lists a doubt. In LDA the band across the cation planes settled on another way than in r²SCAN+rVV10, so its top (115.3 meV per formula unit) isn't counted as this route's barrier.", "r²SCAN+rVV10": 117.0, "r²SCAN": 129.7, "PBEsol": 117.7, "HSE06": 140.5}, {"member": "HfO2", "r²SCAN+rVV10": 131.3, "r²SCAN": 143.6, "PBEsol": 130.1, "LDA": 127.6, "HSE06": 149.3}, {"member": "ZrO2", "note": "Its own record lists a doubt. In LDA the band across the cation planes settled on another way than in r²SCAN+rVV10, so its top (101.4 meV per formula unit) isn't counted as this route's barrier.", "r²SCAN+rVV10": 102.0, "r²SCAN": 113.0, "PBEsol": 103.8, "HSE06": 129.9}], "agreement": {"margin": 2.0, "all methods": {"on_each_member's_sign": {"agree": 3, "disagree": 0}, "on_each_pair's_order": {"agree": 3, "disagree": 0}}, "r²SCAN against r²SCAN+rVV10": {"on_each_member's_sign": {"agree": 3, "disagree": 0}, "on_each_pair's_order": {"agree": 3, "disagree": 0}, "mean_difference": 12.0, "mean_absolute_difference_as_percent_of_the_mean_size": 10.3, "mean_absolute_difference_in_changes_between_members_as_percent_of_their_mean_size": 5.8}, "PBEsol against r²SCAN+rVV10": {"on_each_member's_sign": {"agree": 3, "disagree": 0}, "on_each_pair's_order": {"agree": 3, "disagree": 0}, "mean_difference": 0.433, "mean_absolute_difference_as_percent_of_the_mean_size": 1.1, "mean_absolute_difference_in_changes_between_members_as_percent_of_their_mean_size": 10.2}, "HSE06 against r²SCAN+rVV10": {"on_each_member's_sign": {"agree": 3, "disagree": 0}, "on_each_pair's_order": {"agree": 3, "disagree": 0}, "mean_difference": 23.1, "mean_absolute_difference_as_percent_of_the_mean_size": 19.8, "mean_absolute_difference_in_changes_between_members_as_percent_of_their_mean_size": 33.8}}}, {"quantity": "the barrier on the lowest free path found, in meV per formula unit", "methods_and_checks": ["DFT, from structures that the learned potential PET-MAD proposed. Each semilocal functional has its own relaxations, and any other method is a single point on those of r²SCAN+rVV10. A film is a bulk cell, strained from its own composition's stress-free polar phase. A barrier is its top over the starting state, so it leaves out the larger climb from any lower structure on the way. On a free path the rows of atoms needn't reverse in step, so its barrier depends on the cell's size. The main method is r²SCAN+rVV10. The other methods have only the saddle that is highest in the main one. Barriers have no measured values. The nearest checks against measurements follow, for r²SCAN+rVV10. The steepest slope of a uniform reversal's energy against its polarisation, on the route where it's least, against the coercive fields along c of (111) HfO2 films with Ce, Y or Zr: 7.7 times as large on 5 values (mark 50%). This missed our marks. Films switch by nuclei and moving walls."], "members": [{"member": "Hf0.5Zr0.5O2", "note": "Its own record lists a doubt. In PET-MAD the free path passes through a structure 50 meV per formula unit below both polar states. The barrier that is given counts from the start, and the climb out of that structure is larger.", "r²SCAN+rVV10": 30.1, "r²SCAN": 30.5, "PBEsol": 27.4, "LDA": 30.5, "HSE06": 32.9}, {"member": "HfO2", "note": "Its own record lists a doubt. In PET-MAD the free path passes through a structure 58 meV per formula unit below both polar states. The barrier that is given counts from the start, and the climb out of that structure is larger.", "r²SCAN+rVV10": 31.9, "r²SCAN": 31.8, "PBEsol": 29.0, "LDA": 31.9, "HSE06": 33.9}, {"member": "ZrO2", "note": "Its own record lists a doubt. In PET-MAD the free path passes through a structure 43 meV per formula unit below both polar states. The barrier that is given counts from the start, and the climb out of that structure is larger.", "r²SCAN+rVV10": 26.1, "r²SCAN": 27.9, "PBEsol": 25.6, "LDA": 27.2, "HSE06": 31.5}], "agreement": {"margin": 2.0, "all methods": {"on_each_member's_sign": {"agree": 3, "disagree": 0}, "on_each_pair's_order": {"agree": 1, "disagree": 0, "too_close_to_tell": 2}}, "r²SCAN against r²SCAN+rVV10": {"on_each_member's_sign": {"agree": 3, "disagree": 0}, "on_each_pair's_order": {"agree": 2, "disagree": 0, "too_close_to_tell": 1}, "mean_difference": 0.7, "mean_absolute_difference_as_percent_of_the_mean_size": 2.6, "mean_absolute_difference_in_changes_between_members_as_percent_of_their_mean_size": 32.8}, "PBEsol against r²SCAN+rVV10": {"on_each_member's_sign": {"agree": 3, "disagree": 0}, "on_each_pair's_order": {"agree": 1, "disagree": 0, "too_close_to_tell": 2}, "mean_difference": -2.03, "mean_absolute_difference_as_percent_of_the_mean_size": 6.9, "mean_absolute_difference_in_changes_between_members_as_percent_of_their_mean_size": 41.4}, "LDA against r²SCAN+rVV10": {"on_each_member's_sign": {"agree": 3, "disagree": 0}, "on_each_pair's_order": {"agree": 2, "disagree": 0, "too_close_to_tell": 1}, "mean_difference": 0.5, "mean_absolute_difference_as_percent_of_the_mean_size": 1.7, "mean_absolute_difference_in_changes_between_members_as_percent_of_their_mean_size": 19.0}, "HSE06 against r²SCAN+rVV10": {"on_each_member's_sign": {"agree": 3, "disagree": 0}, "on_each_pair's_order": {"agree": 1, "disagree": 0, "too_close_to_tell": 2}, "mean_difference": 3.4, "mean_absolute_difference_as_percent_of_the_mean_size": 11.6, "mean_absolute_difference_in_changes_between_members_as_percent_of_their_mean_size": 58.6}}}, {"quantity": "the polarisation that reverses by the tetragonal structure, in μC/cm²", "methods_and_checks": ["DFT, from structures that the learned potential PET-MAD proposed. Each semilocal functional has its own relaxations, and any other method is a single point on those of r²SCAN+rVV10. A film is a bulk cell, strained from its own composition's stress-free polar phase. The nearest checks against measurements follow, for r²SCAN+rVV10. The polarisation by the tetragonal route, against spontaneous ones inferred from Y-doped HfO2 films: 12% off on 3 values (mark 20%). This met our marks. That polarisation, against √3 times the remanent one of (111) HfO2 films with Ce, Y or Zr: 2.1 times as large on 5 values (mark 20%); the changes are 46% off; 2 of 2 go the right way. This missed our marks. A remanent value counts only the part of a film that is polar and switches."], "members": [{"member": "Hf0.5Zr0.5O2", "r²SCAN+rVV10": 61.5, "r²SCAN": 59.4, "PBEsol": 61.9, "LDA": 63.4}, {"member": "HfO2", "r²SCAN+rVV10": 61.6, "r²SCAN": 59.5, "PBEsol": 61.6, "LDA": 63.6}, {"member": "ZrO2", "r²SCAN+rVV10": 61.4, "r²SCAN": 59.3, "PBEsol": 62.0, "LDA": 63.2}], "agreement": {"margin": 0.3, "all methods": {"on_each_member's_sign": {"agree": 3, "disagree": 0}, "on_each_pair's_order": {"agree": 0, "disagree": 1, "too_close_to_tell": 2}}, "r²SCAN against r²SCAN+rVV10": {"on_each_member's_sign": {"agree": 3, "disagree": 0}, "on_each_pair's_order": {"agree": 0, "disagree": 0, "too_close_to_tell": 3}, "mean_difference": -2.1, "mean_absolute_difference_as_percent_of_the_mean_size": 3.4, "mean_absolute_difference_in_changes_between_members_as_percent_of_their_mean_size": null}, "PBEsol against r²SCAN+rVV10": {"on_each_member's_sign": {"agree": 3, "disagree": 0}, "on_each_pair's_order": {"agree": 0, "disagree": 0, "too_close_to_tell": 3}, "mean_difference": 0.333, "mean_absolute_difference_as_percent_of_the_mean_size": 0.5, "mean_absolute_difference_in_changes_between_members_as_percent_of_their_mean_size": null}, "LDA against r²SCAN+rVV10": {"on_each_member's_sign": {"agree": 3, "disagree": 0}, "on_each_pair's_order": {"agree": 0, "disagree": 0, "too_close_to_tell": 3}, "mean_difference": 1.9, "mean_absolute_difference_as_percent_of_the_mean_size": 3.1, "mean_absolute_difference_in_changes_between_members_as_percent_of_their_mean_size": null}}}, {"quantity": "the polarisation that reverses across the cation planes, in μC/cm²", "methods_and_checks": ["DFT, from structures that the learned potential PET-MAD proposed. Each semilocal functional has its own relaxations, and any other method is a single point on those of r²SCAN+rVV10. A film is a bulk cell, strained from its own composition's stress-free polar phase. The nearest checks against measurements follow, for r²SCAN+rVV10. The polarisation by the tetragonal route, against spontaneous ones inferred from Y-doped HfO2 films: 12% off on 3 values (mark 20%). This met our marks. That polarisation, against √3 times the remanent one of (111) HfO2 films with Ce, Y or Zr: 2.1 times as large on 5 values (mark 20%); the changes are 46% off; 2 of 2 go the right way. This missed our marks. A remanent value counts only the part of a film that is polar and switches."], "members": [{"member": "Hf0.5Zr0.5O2", "r²SCAN+rVV10": 65.4, "r²SCAN": 66.7, "PBEsol": 65.4, "LDA": 66.0}, {"member": "HfO2", "r²SCAN+rVV10": 66.3, "r²SCAN": 67.6, "PBEsol": 66.3, "LDA": 66.6}, {"member": "ZrO2", "r²SCAN+rVV10": 64.5, "r²SCAN": 65.8, "PBEsol": 64.5, "LDA": 65.3}], "agreement": {"margin": 0.3, "all methods": {"on_each_member's_sign": {"agree": 3, "disagree": 0}, "on_each_pair's_order": {"agree": 3, "disagree": 0}}, "r²SCAN against r²SCAN+rVV10": {"on_each_member's_sign": {"agree": 3, "disagree": 0}, "on_each_pair's_order": {"agree": 3, "disagree": 0}, "mean_difference": 1.3, "mean_absolute_difference_as_percent_of_the_mean_size": 2.0, "mean_absolute_difference_in_changes_between_members_as_percent_of_their_mean_size": 0.0}, "PBEsol against r²SCAN+rVV10": {"on_each_member's_sign": {"agree": 3, "disagree": 0}, "on_each_pair's_order": {"agree": 3, "disagree": 0}, "mean_difference": 0.0, "mean_absolute_difference_as_percent_of_the_mean_size": 0.0, "mean_absolute_difference_in_changes_between_members_as_percent_of_their_mean_size": 0.0}, "LDA against r²SCAN+rVV10": {"on_each_member's_sign": {"agree": 3, "disagree": 0}, "on_each_pair's_order": {"agree": 3, "disagree": 0}, "mean_difference": 0.567, "mean_absolute_difference_as_percent_of_the_mean_size": 0.9, "mean_absolute_difference_in_changes_between_members_as_percent_of_their_mean_size": 27.8}}}]}